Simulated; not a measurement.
{"material": "AgNbO₃/CaZrO₃ on CaZrO₃(001)", "family": "junctions of perovskite oxides", "design": {"substrate": "CaZrO3", "face": "001", "first": "AgNbO3", "second": "CaZrO3"}, "junction": "AgNbO₃/CaZrO₃ on CaZrO₃(001)", "structure": "perovskite", "substrate": "CaZrO₃", "face": "(001)", "method": {"program": "dft", "version": "0.2.0 for most permittivities and relaxations of superlattices", "settings": "PAW at 520 eV. Each layer is relaxed in r²SCAN as a strained bulk crystal. Its band edges are those of a dielectric-dependent hybrid, which is PBE0 with its share of exact exchange set once to the inverse of the layer's electronic permittivity in r²SCAN. r²SCAN adds the shifts from a finer k-mesh and from spin–orbit coupling. The potentials at the atoms of an r²SCAN superlattice line up the two layers, whose middles are held while the interfaces relax, and the barriers are the mean of its two interfaces'."}, "check_against_measurements": {"summary": "The barrier for holes was compared with five measured junctions (Schafranek et al., 2011; Treske et al., 2015; Baniecki et al., 2017; Kim et al., 2019; Hoffmann et al., 2026), which are too few for a verdict. Two of the five are photoemission values that their authors think 0.3 and 0.4 eV too small, and two more junctions were left out since laboratories disagree. Its mean error was 0.58 eV in a value, more than the measured values' mean size of 0.34 eV, and 0.43 eV in a change between two junctions, which beats predicting no change (0.73 eV) only through one of the five. Two barriers calculated as 1.1 eV were measured as 0.16 and 0.30 eV, and one calculated as −0.54 eV as 0.15 eV. HSE06, which hadn't been chosen beforehand, did better on the same five, with 0.37 eV in a value and 0.16 eV in a change. The barrier for electrons did worse than predicting no change, with a mean error of 1.2 eV on six junctions, whose values were derived from valence offsets and gaps, or from tunnelling fits that their authors call underestimates (Kim et al., 2017 and 2019; Cho et al., 2021). Alloys and the gaps are unchecked.", "properties": {"barrier for holes": {"bar": "missed, with too few cases, an error in a change of 0.43 eV, against a bar of 0.35 and 0.73 for predicting no change, and an error in a value of 0.58 eV, against a bar of 0.17", "least_change_taken_as_resolved": "0.75 eV"}}, "failed": {"barrier for electrons": "an error in a change of 0.83 eV, against a bar of 0.13 and 0.27 for predicting no change"}}, "warnings": "An alloy is one small ordered cell, the interfaces are undoped, and the atoms don't vibrate. Whether a layer could be grown, or would relax its strain, separate or take another structure, is untested. Each bulk layer keeps a centre of inversion, so a ferroelectric is calculated unpolarised. The superlattice's free planes can polarise. In five junctions with a titanate, barring their moves in the plane changed the r²SCAN line-up by up to 0.05 eV. Relaxed in the DFT code's r²SCAN, eleven alloys' lattice constants lay from 0.1% below to 0.8% above the interpolated ones, so an alloy's strains can be out by that much. Two B cations in equal amounts are in rock-salt order, whose gap may be far from a random alloy's. The layers share an AO plane at one interface and a BO₂ plane at the other, and the barriers are the mean of the two. Those planes leave no charge even where the cations' valences differ, so any electron gas is left out.", "definitions": "The barrier for electrons is the second layer's conduction edge less the first's, and that for holes is the first's valence edge less the second's. Of the four methods, the last is the result, and the only one that the check against measurements speaks of. The substrate only sets the lattice in the plane. Strain is positive under tension, against a lattice that in an alloy is interpolated linearly between calculated ones.", "barriers_from_the_first_layer_into_the_second_eV": {"r²SCAN": {"electrons": 2.257, "holes": 0.725}, "HSE06": {"electrons": 2.39, "holes": 0.692}, "dielectric-dependent hybrid": {"electrons": 2.618, "holes": 1.234}, "that hybrid with spin–orbit coupling": {"electrons": 2.616, "holes": 1.309}}, "calculated_alignment": "straddling (type I)", "layers": [{"material": "AgNbO₃", "is_an_ordered_model_of_an_alloy": false, "strains_along_the_cell_vectors_in_the_plane_percent": [2.09, 2.09], "principal_strains_in_the_plane_percent": [2.09, 2.09], "strain_along_the_growth_percent": -1.19, "mean_bonds_A": {"Nb–O": 2.007}, "mean_B_O_B_angles_degrees": {"in the plane": 165.2, "across the plane": 157.6}, "electronic_permittivity_r2scan": 7.08, "share_of_exact_exchange": 0.141, "orbitals_of_the_edges_r2scan": {"valence": {"O 2p": 0.61, "Ag 4d": 0.39}, "conduction": {"Nb 4d": 0.999}}, "gap_eV": {"r²SCAN": 1.515, "HSE06": 2.478, "dielectric-dependent hybrid": 2.317, "that hybrid with spin–orbit coupling": 2.23}, "structure_before_relaxing_A": {"symbols": ["O", "O", "O", "O", "O", "O", "O", "O", "O", "O", "O", "O", "Nb", "Nb", "Nb", "Nb", "Ag", "Ag", "Ag", "Ag"], "cell": [[5.671, 0.0, 0.0], [0.0, 5.671, 0.0], [0.0, 0.0, 7.759185]], "positions": [[1.275975, 1.559525, -0.193979], [4.111475, 1.275975, 0.193979], [1.559525, 4.395025, -0.193979], [4.395025, 4.111475, 0.193979], [0.283552, 0.0, 1.939796], [2.551948, 2.8355, 1.939796], [1.275975, 1.559525, 4.073571], [4.111475, 1.275975, 3.685614], [1.559525, 4.395025, 4.073571], [4.395025, 4.111475, 3.685614], [-0.283552, 0.0, 5.819389], [3.119052, 2.8355, 5.819389], [0.0, 0.0, 0.0], [2.8355, 2.8355, 0.0], [0.0, 0.0, 3.879593], [2.8355, 2.8355, 3.879593], [2.8355, 0.0, 1.939796], [0.0, 2.8355, 1.939796], [2.8355, 0.0, 5.819389], [0.0, 2.8355, 5.819389]]}, "structure_after_relaxing_A": {"symbols": ["O", "O", "O", "O", "O", "O", "O", "O", "O", "O", "O", "O", "Nb", "Nb", "Nb", "Nb", "Ag", "Ag", "Ag", "Ag"], "cell": [[5.671, 0.0, 0.0], [0.0, 5.671, 0.0], [0.0, 0.0, 7.762278]], "positions": [[1.417589, 1.417823, 7.501695], [4.253089, 1.417677, 0.260583], [1.417911, 4.253323, 7.501695], [4.253411, 4.253177, 0.260583], [0.384737, 0.000345, 1.940569], [2.450763, 2.835845, 1.940569], [1.417589, 1.417823, 4.141721], [4.253089, 1.417677, 3.620556], [1.417911, 4.253323, 4.141721], [4.253411, 4.253177, 3.620556], [5.286263, -0.000345, 5.821708], [3.220237, 2.835155, 5.821708], [0.0, 0.0, 0.0], [2.8355, 2.8355, 0.0], [0.0, 0.0, 3.881139], [2.8355, 2.8355, 3.881139], [2.858841, 0.000952, 1.940569], [-0.023341, 2.836452, 1.940569], [2.812159, -0.000952, 5.821708], [0.023341, 2.834548, 5.821708]]}}, {"material": "CaZrO₃", "is_an_ordered_model_of_an_alloy": false, "strains_along_the_cell_vectors_in_the_plane_percent": [0.0, 0.0], "principal_strains_in_the_plane_percent": [-0.0, -0.0], "strain_along_the_growth_percent": -0.02, "mean_bonds_A": {"Zr–O": 2.099}, "mean_B_O_B_angles_degrees": {"in the plane": 146.1, "across the plane": 144.3}, "electronic_permittivity_r2scan": 4.26, "share_of_exact_exchange": 0.235, "orbitals_of_the_edges_r2scan": {"valence": {"O 2p": 0.99, "Zr 4p": 0.01}, "conduction": {"O 2p": 0.031, "Zr 4d": 0.968}}, "gap_eV": {"r²SCAN": 4.497, "HSE06": 5.56, "dielectric-dependent hybrid": 6.168, "that hybrid with spin–orbit coupling": 6.155}, "structure_before_relaxing_A": {"symbols": ["O", "O", "O", "O", "O", "O", "O", "O", "O", "O", "O", "O", "Zr", "Zr", "Zr", "Zr", "Ca", "Ca", "Ca", "Ca"], "cell": [[5.671, 0.0, 0.0], [0.0, 5.671, 0.0], [0.0, 0.0, 8.02]], "positions": [[1.275975, 1.559525, -0.2005], [4.111475, 1.275975, 0.2005], [1.559525, 4.395025, -0.2005], [4.395025, 4.111475, 0.2005], [0.28355, 0.0, 2.005], [2.55195, 2.8355, 2.005], [1.275975, 1.559525, 4.2105], [4.111475, 1.275975, 3.8095], [1.559525, 4.395025, 4.2105], [4.395025, 4.111475, 3.8095], [-0.28355, 0.0, 6.015], [3.11905, 2.8355, 6.015], [0.0, 0.0, 0.0], [2.8355, 2.8355, 0.0], [0.0, 0.0, 4.01], [2.8355, 2.8355, 4.01], [2.8355, 0.0, 2.005], [0.0, 2.8355, 2.005], [2.8355, 0.0, 6.015], [0.0, 2.8355, 6.015]]}, "structure_after_relaxing_A": {"symbols": ["O", "O", "O", "O", "O", "O", "O", "O", "O", "O", "O", "O", "Zr", "Zr", "Zr", "Zr", "Ca", "Ca", "Ca", "Ca"], "cell": [[5.671, 0.0, 0.0], [0.0, 5.671, 0.0], [0.0, 0.0, 8.018091]], "positions": [[1.128148, 1.7058, 7.564826], [3.963648, 1.1297, 0.453265], [1.707352, 4.5413, 7.564826], [4.542852, 3.9652, 0.453265], [0.603674, 0.229431, 2.004523], [2.231826, 3.064931, 2.004523], [1.128148, 1.7058, 4.46231], [3.963648, 1.1297, 3.555781], [1.707352, 4.5413, 4.46231], [4.542852, 3.9652, 3.555781], [5.067326, -0.229431, 6.013568], [3.439174, 2.606069, 6.013568], [0.0, 0.0, -0.0], [2.8355, 2.8355, -0.0], [0.0, 0.0, 4.009045], [2.8355, 2.8355, 4.009045], [2.89674, -0.261351, 2.004523], [-0.06124, 2.574149, 2.004523], [2.77426, 0.261351, 6.013568], [0.06124, 3.096851, 6.013568]]}}], "superlattice": {"thicknesses_A": {"AgNbO₃": 21.3, "CaZrO₃": 26.1}, "atoms_held": [1, 3, 6, 8, 11, 14, 17, 20, 23, 26, 29, 31, 34, 36, 39, 42, 45, 48, 51, 53, 56, 59, 63, 66, 70, 73, 76, 79, 82, 85, 89, 92, 95, 98, 102, 105, 108, 111, 115, 118], "structure_before_relaxing_A": {"symbols": ["O", "O", "O", "O", "O", "O", "O", "O", "O", "O", "O", "O", "O", "O", "O", "O", "O", "O", "O", "O", "O", "O", "O", "O", "O", "O", "O", "O", "O", "O", "O", "O", "O", "Nb", "Nb", "Nb", "Nb", "Nb", "Nb", "Nb", "Nb", "Nb", "Nb", "Nb", "Ag", "Ag", "Ag", "Ag", "Ag", "Ag", "Ag", "Ag", "Ag", "Ag", "Ag", "O", "O", "O", "O", "O", "O", "O", "O", "O", "O", "O", "O", "O", "O", "O", "O", "O", "O", "O", "O", "O", "O", "O", "O", "O", "O", "O", "O", "O", "O", "O", "O", "O", "O", "O", "O", "O", "O", "O", "Zr", "Zr", "Zr", "Zr", "Zr", "Zr", "Zr", "Zr", "Zr", "Zr", "Zr", "Zr", "Zr", "Ca", "Ca", "Ca", "Ca", "Ca", "Ca", "Ca", "Ca", "Ca", "Ca", "Ca", "Ca", "Ca"], "cell": [[5.671, 0.0, 0.0], [0.0, 5.671, 0.0], [0.0, 0.0, 47.40506]], "positions": [[1.417589, 1.417823, 47.144478], [1.417589, 1.417823, 7.501695], [1.417589, 1.417823, 15.263973], [4.253089, 1.417677, 8.022861], [4.253089, 1.417677, 15.785139], [1.417911, 4.253323, 47.144478], [1.417911, 4.253323, 7.501695], [1.417911, 4.253323, 15.263973], [4.253411, 4.253177, 8.022861], [4.253411, 4.253177, 15.785139], [0.384737, 0.000345, 1.940569], [0.384737, 0.000345, 9.702847], [0.384737, 0.000345, 17.465125], [2.450763, 2.835845, 1.940569], [2.450763, 2.835845, 9.702847], [2.450763, 2.835845, 17.465125], [1.417589, 1.417823, 4.141721], [1.417589, 1.417823, 11.903999], [1.417589, 1.417823, 19.666277], [4.253089, 1.417677, 3.620556], [4.253089, 1.417677, 11.382834], [4.253089, 1.417677, 19.145112], [1.417911, 4.253323, 4.141721], [1.417911, 4.253323, 11.903999], [1.417911, 4.253323, 19.666277], [4.253411, 4.253177, 3.620556], [4.253411, 4.253177, 11.382834], [4.253411, 4.253177, 19.145112], [5.286263, 5.670655, 5.821708], [5.286263, 5.670655, 13.583986], [3.220237, 2.835155, 5.821708], [3.220237, 2.835155, 13.583986], [3.220237, 2.835155, 21.346264], [0.0, 0.0, 0.0], [0.0, 0.0, 7.762278], [0.0, 0.0, 15.524556], [2.8355, 2.8355, 7.762278], [2.8355, 2.8355, 15.524556], [0.0, 0.0, 3.881139], [0.0, 0.0, 11.643417], [0.0, 0.0, 19.405695], [2.8355, 2.8355, 3.881139], [2.8355, 2.8355, 11.643417], [2.8355, 2.8355, 19.405695], [2.858841, 0.000952, 1.940569], [2.858841, 0.000952, 9.702847], [2.858841, 0.000952, 17.465125], [5.647659, 2.836452, 1.940569], [5.647659, 2.836452, 9.702847], [5.647659, 2.836452, 17.465125], [2.812159, 5.670048, 5.821708], [2.812159, 5.670048, 13.583986], [0.023341, 2.834548, 5.821708], [0.023341, 2.834548, 13.583986], [0.023341, 2.834548, 21.346264], [1.128148, 1.7058, 22.897522], [1.128148, 1.7058, 30.915613], [1.128148, 1.7058, 38.933704], [3.963648, 1.1297, 23.804052], [3.963648, 1.1297, 31.822143], [3.963648, 1.1297, 39.840234], [3.963648, 1.1297, 0.453265], [1.707352, 4.5413, 22.897522], [1.707352, 4.5413, 30.915613], [1.707352, 4.5413, 38.933704], [4.542852, 3.9652, 23.804052], [4.542852, 3.9652, 31.822143], [4.542852, 3.9652, 39.840234], [4.542852, 3.9652, 0.453265], [0.603674, 0.229431, 25.35531], [0.603674, 0.229431, 33.373401], [0.603674, 0.229431, 41.391492], [2.231826, 3.064931, 25.35531], [2.231826, 3.064931, 33.373401], [2.231826, 3.064931, 41.391492], [1.128148, 1.7058, 27.813097], [1.128148, 1.7058, 35.831188], [1.128148, 1.7058, 43.849279], [3.963648, 1.1297, 26.906568], [3.963648, 1.1297, 34.924659], [3.963648, 1.1297, 42.94275], [1.707352, 4.5413, 27.813097], [1.707352, 4.5413, 35.831188], [1.707352, 4.5413, 43.849279], [4.542852, 3.9652, 26.906568], [4.542852, 3.9652, 34.924659], [4.542852, 3.9652, 42.94275], [5.067326, 5.441569, 21.346264], [5.067326, 5.441569, 29.364355], [5.067326, 5.441569, 37.382446], [5.067326, 5.441569, 45.400537], [3.439174, 2.606069, 29.364355], [3.439174, 2.606069, 37.382446], [3.439174, 2.606069, 45.400537], [0.0, 0.0, 23.350787], [0.0, 0.0, 31.368878], [0.0, 0.0, 39.386969], [2.8355, 2.8355, 23.350787], [2.8355, 2.8355, 31.368878], [2.8355, 2.8355, 39.386969], [2.8355, 2.8355, 0.0], [0.0, 0.0, 27.359832], [0.0, 0.0, 35.377923], [0.0, 0.0, 43.396014], [2.8355, 2.8355, 27.359832], [2.8355, 2.8355, 35.377923], [2.8355, 2.8355, 43.396014], [2.89674, 5.409649, 25.35531], [2.89674, 5.409649, 33.373401], [2.89674, 5.409649, 41.391492], [5.60976, 2.574149, 25.35531], [5.60976, 2.574149, 33.373401], [5.60976, 2.574149, 41.391492], [2.77426, 0.261351, 21.346264], [2.77426, 0.261351, 29.364355], [2.77426, 0.261351, 37.382446], [2.77426, 0.261351, 45.400537], [0.06124, 3.096851, 29.364355], [0.06124, 3.096851, 37.382446], [0.06124, 3.096851, 45.400537]]}, "structure_after_relaxing_A": {"symbols": ["O", "O", "O", "O", "O", "O", "O", "O", "O", "O", "O", "O", "O", "O", "O", "O", "O", "O", "O", "O", "O", "O", "O", "O", "O", "O", "O", "O", "O", "O", "O", "O", "O", "Nb", "Nb", "Nb", "Nb", "Nb", "Nb", "Nb", "Nb", "Nb", "Nb", "Nb", "Ag", "Ag", "Ag", "Ag", "Ag", "Ag", "Ag", "Ag", "Ag", "Ag", "Ag", "O", "O", "O", "O", "O", "O", "O", "O", "O", "O", "O", "O", "O", "O", "O", "O", "O", "O", "O", "O", "O", "O", "O", "O", "O", "O", "O", "O", "O", "O", "O", "O", "O", "O", "O", "O", "O", "O", "O", "Zr", "Zr", "Zr", "Zr", "Zr", "Zr", "Zr", "Zr", "Zr", "Zr", "Zr", "Zr", "Zr", "Ca", "Ca", "Ca", "Ca", "Ca", "Ca", "Ca", "Ca", "Ca", "Ca", "Ca", "Ca", "Ca"], "cell": [[5.671, 0.0, 0.0], [0.0, 5.671, 0.0], [0.0, 0.0, 47.40506]], "positions": [[1.175994, 1.446376, 46.930091], [1.417589, 1.417823, 7.501695], [1.536103, 1.277542, 15.238146], [4.253089, 1.417677, 8.022861], [4.413025, 1.55741, 15.787148], [1.59268, 4.367836, 46.911639], [1.417911, 4.253323, 7.501695], [1.291106, 4.111755, 15.256785], [4.253411, 4.253177, 8.022861], [4.084019, 4.389483, 15.787938], [0.399576, -0.029602, 1.917853], [0.384737, 0.000345, 9.702847], [0.371667, -0.07374, 17.455853], [2.412114, 2.820279, 2.012215], [2.450763, 2.835845, 9.702847], [2.443943, 2.717149, 17.454116], [1.628029, 1.171365, 4.163797], [1.417589, 1.417823, 11.903999], [1.256119, 1.483829, 19.728513], [4.419556, 1.51699, 3.615029], [4.253089, 1.417677, 11.382834], [4.068528, 1.148949, 19.172636], [1.221033, 4.030976, 4.163866], [1.417911, 4.253323, 11.903999], [1.685383, 4.430603, 19.713782], [4.120975, 4.356023, 3.611047], [4.253411, 4.253177, 11.382834], [4.417464, 4.025293, 19.054078], [5.30317, 5.696567, 5.81582], [5.286263, 5.670655, 13.583986], [3.205842, 2.876656, 5.824674], [3.220237, 2.835155, 13.583986], [3.273078, 2.66527, 21.246517], [-0.028758, -0.016941, -0.01181], [0.0, 0.0, 7.762278], [0.017158, 0.210189, 15.522635], [2.8355, 2.8355, 7.762278], [2.813622, 3.04334, 15.516225], [-0.020523, -0.280933, 3.886463], [0.0, 0.0, 11.643417], [-0.031193, 0.149303, 19.406253], [2.870432, 2.540242, 3.883668], [2.8355, 2.8355, 11.643417], [2.880819, 3.022368, 19.378745], [2.797096, -0.151725, 1.948475], [2.858841, 0.000952, 9.702847], [2.809493, 0.096072, 17.401245], [5.697073, 2.698696, 1.932379], [5.647659, 2.836452, 9.702847], [5.708266, 2.908177, 17.42307], [2.819201, 5.539338, 5.859848], [2.812159, 5.670048, 13.583986], [0.023412, 2.710513, 5.855349], [0.023341, 2.834548, 13.583986], [0.022599, 2.973211, 21.441143], [1.196496, 1.691139, 22.949796], [1.128148, 1.7058, 30.915613], [1.130567, 1.695052, 38.933244], [4.045213, 1.181876, 23.693631], [3.963648, 1.1297, 31.822143], [3.967554, 1.123139, 39.848166], [4.000654, 0.95477, 0.197462], [1.884859, 4.67954, 22.996616], [1.707352, 4.5413, 30.915613], [1.704815, 4.530876, 38.933225], [4.538012, 4.028296, 23.881097], [4.542852, 3.9652, 31.822143], [4.539909, 3.960326, 39.852884], [4.627142, 3.867551, 0.17913], [0.612209, 0.217274, 25.342874], [0.603674, 0.229431, 33.373401], [0.608243, 0.210941, 41.397336], [2.246598, 3.048581, 25.337838], [2.231826, 3.064931, 33.373401], [2.230617, 3.044546, 41.393812], [1.152759, 1.684293, 27.809783], [1.128148, 1.7058, 35.831188], [1.09943, 1.706512, 43.842699], [3.984805, 1.129475, 26.86765], [3.963648, 1.1297, 34.924659], [3.971551, 1.107705, 42.954807], [1.706193, 4.518908, 27.819839], [1.707352, 4.5413, 35.831188], [1.737331, 4.54298, 43.83369], [4.567214, 3.945188, 26.920221], [4.542852, 3.9652, 34.924659], [4.542919, 3.947352, 42.976101], [5.1882, 5.435713, 21.264654], [5.070162, 5.446867, 29.359786], [5.067326, 5.441569, 37.382446], [5.139397, 5.428143, 45.437004], [3.443632, 2.598504, 29.360322], [3.439174, 2.606069, 37.382446], [3.391417, 2.558934, 45.401507], [0.068861, -0.049318, 23.350792], [0.0, 0.0, 31.368878], [4.5e-05, -0.007361, 39.385206], [2.840679, 2.865792, 23.355236], [2.8355, 2.8355, 31.368878], [2.835493, 2.82704, 39.387874], [2.870031, 2.840367, 0.001392], [0.008411, -0.009388, 27.354038], [0.0, 0.0, 35.377923], [0.02196, -0.025883, 43.388637], [2.850903, 2.835499, 27.353416], [2.8355, 2.8355, 35.377923], [2.821581, 2.801919, 43.396863], [2.930471, 5.436571, 25.267585], [2.89674, 5.409649, 33.373401], [2.906826, 5.388715, 41.405472], [5.615388, 2.550885, 25.3358], [5.60976, 2.574149, 33.373401], [5.602215, 2.558636, 41.408954], [2.827617, 0.312865, 21.332475], [2.770331, 0.258571, 29.357714], [2.77426, 0.261351, 37.382446], [2.790439, 0.201751, 45.450855], [0.070007, 3.091995, 29.345564], [0.06124, 3.096851, 37.382446], [0.035956, 3.050467, 45.455691]]}}, "run_times": ["r²SCAN relaxation of a strained layer in the DFT code, 4 runs (20 atoms): 23 to 65 s each on 16 vCPUs (AMD EPYC, Intel Xeon).", "r²SCAN bands and permittivity of a strained layer in the DFT code, 2 runs (20 atoms): 88 to 131 s each on 16 vCPUs (AMD EPYC, Intel Xeon).", "r²SCAN, HSE06, dielectric-dependent hybrid and spin–orbit levels of a strained layer in the DFT code, 2 runs (20 atoms): 105 to 212 s each on 16 vCPUs (AMD EPYC, Intel Xeon).", "r²SCAN relaxation of the superlattice (120 atoms): 591 s on 16 vCPUs (Intel Xeon)."]}